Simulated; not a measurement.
{"formula": "Rb2Li2CeTe4", "space_group": "C2/m", "property": "Bader charges", "method": {"name": "r²SCAN+rVV10, with Bader's analysis of the density", "program": "our DFT code", "known_error": "In our tests on over 100 crystals, our DFT code's and VASP's mean charges of an element differed by 0.01 e in the median, and by about 0.3 e at most, in perchlorates, where our DFT code's match a calculation with all the electrons."}, "notes": ["Sites are numbered by element in the order of the structure's list, and are given only where an element's atoms differ by 0.05 e or more.", "A Bader charge is not an oxidation state: in a salt it's usually smaller, and in an alloy it also counts how the atoms share the space.", "Our own script averages the atoms' charges, and gives any maximum of the density on a bond between two like atoms of a non-metal or metalloid to those atoms.", "The values leave out spin–orbit coupling.", "The remaining notes are on the crystal's structure and ground state.", "r²SCAN leaves the 4f electron of trivalent Ce at the Fermi level, which can make an insulator a metal. A partly filled 4f shell has several states in r²SCAN, and a calculation can end in one that is up to 0.1 eV per atom above the lowest.", "Without spin–orbit coupling, a narrow gap in r²SCAN+rVV10 of a compound of Sb, Te, Hg or Tl can be too wide as well as too narrow.", "With spin–orbit coupling a gap in r²SCAN+rVV10 is usually too narrow, so it needn't be nearer the real one than the gap without."], "caution": "The crystal's structure or ground state is in some doubt; see the notes after the results.", "structure": {"cell": {"a": 16.594, "b": 4.597, "c": 8.405, "beta": 109.73}, "sites": [["Rb", "4i", 0.1371, 0, 0.5659], ["Li", "4i", 0.3188, 0, 0.0118], ["Ce", "2a", 0, 0, 0], ["Te", "4i", 0.1957, 0, 0.1762], ["Te", "4i", 0.4854, 0, 0.2378]], "relaxed_in": "r²SCAN+rVV10", "starting_structure": "a calculated one from the Alexandria database"}, "values": {"mean_charges_e": {"Rb": 0.79, "Li": 0.87, "Ce": 1.71, "Te": -1.26}, "charges_of_unlike_sites_e": {"Te1": -1.36, "Te2": -1.15}, "mean_basin_volumes_Å3": {"Rb": 30.1, "Li": 3.9, "Ce": 21.4, "Te": 53.0}}, "ground_state": {"method": "r²SCAN+rVV10", "program": "our DFT code", "energy_above_hull_meV_per_atom": 17, "magnetic_order": "none"}, "notes_on_the_results": {"notes": ["The remaining notes are on the crystal's structure and ground state.", "Its Ce comes out tetravalent, with no moment, which is doubtful in a compound without N, O, F or Cl: in our tests Ce was trivalent in all 30 such compounds that had a gap and a measured structure, though most of their formulas ask for that. So the real crystal, if it exists, may have moments on Ce, and then a narrower gap or none, whatever the method's usual error."]}, "run_times": {"this_property": ["Our DFT code, r²SCAN+rVV10 single point with Bader charges (9 atoms, 128 k-points): 67 s on 4 vCPUs (Intel Xeon)."]}}